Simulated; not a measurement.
{"series": "Core levels after a step on hydroxylated α-Al₂O₃(0001), with 15.3 bridging OH per nm²: first MMe₃ binds at O–H and loses Me as CH₄; and in this step the grafted group loses Me as CH₄ to another O–H", "what_changes": "the central atom M", "about": "These values are gathered from the members' own records, and the series may have further members that aren't given here. A pair of members is compared in the methods that have both. The methods disagree on it if two put it in opposite orders, each by more than any stated margin, and it's otherwise too close to tell if one is within that margin. Signs are counted likewise. A percentage is null where the mean size is within the margin. Agreement between methods doesn't show that they're right.", "quantities": [{"quantity": "C 1s binding energy from the clean face's vacuum level, in eV", "methods_and_checks": ["Plane-wave PAW DFT in VASP 6.6.1, as the difference of total energies with and without a core hole, corrected on a surface for the hole's periodic images. Each functional takes the same structure, which r²SCAN+rVV10 in our DFT code relaxed, mostly from a learned potential's proposal. Each element's binding energies are tied to one measured line, so the functionals' agreement on their size shows little, and it's their changes between members that test them. The runs have a frozen core, and on our test molecules r²SCAN's 2p shifts of Al, Si, P and S were on average 6 to 7% larger than all-electron PySCF's, by up to 0.6 eV, and some metals' were off by as large a share or more. A small shift whose initial- and final-state parts nearly cancel can be off by a larger one. A member with unlike atoms of an element gives the sort that its note names. Unless the quantity names an element, that atom can be of another element from one member to the next, as the one that binds comes first. Outside metals each face has its own zero, its vacuum level, so a change of binding energy between faces includes that of their potentials, and spectra wouldn't show it as it stands. Members can differ in their site and coverage, and their own records have the known errors."], "members": [{"member": "Al", "note": "1s of C in CH3Al, bonded to 3 H and Al; its sort is unchecked against measurements", "r²SCAN": 287.77, "HSE06": 287.81, "PBEsol": 287.86}, {"member": "Ga", "note": "1s of C in CH3Ga, bonded to 3 H and Ga; its sort is unchecked against measurements", "r²SCAN": 288.49, "HSE06": 288.51, "PBEsol": 288.56}, {"member": "In", "note": "1s of C in CH3In, bonded to 3 H and In; its sort is unchecked against measurements", "r²SCAN": 288.56, "HSE06": 288.62, "PBEsol": 288.64}], "agreement": {"margin": 0.1, "all methods": {"on_each_member's_sign": {"agree": 3, "disagree": 0}, "on_each_pair's_order": {"agree": 2, "disagree": 0, "too_close_to_tell": 1}}, "HSE06 against r²SCAN": {"on_each_member's_sign": {"agree": 3, "disagree": 0}, "on_each_pair's_order": {"agree": 2, "disagree": 0, "too_close_to_tell": 1}, "mean_difference": 0.04, "mean_absolute_difference_as_percent_of_the_mean_size": 0.0, "mean_absolute_difference_in_changes_between_members_as_percent_of_their_mean_size": 5.1}, "PBEsol against r²SCAN": {"on_each_member's_sign": {"agree": 3, "disagree": 0}, "on_each_pair's_order": {"agree": 2, "disagree": 0, "too_close_to_tell": 1}, "mean_difference": 0.08, "mean_absolute_difference_as_percent_of_the_mean_size": 0.0, "mean_absolute_difference_in_changes_between_members_as_percent_of_their_mean_size": 2.5}}}, {"quantity": "shift from the substrate's own line, of a surface atom that the species has changed, in eV", "methods_and_checks": ["Plane-wave PAW DFT in VASP 6.6.1, as the difference of total energies with and without a core hole, corrected on a surface for the hole's periodic images. Each functional takes the same structure, which r²SCAN+rVV10 in our DFT code relaxed, mostly from a learned potential's proposal. Each element's binding energies are tied to one measured line, so the functionals' agreement on their size shows little, and it's their changes between members that test them. The runs have a frozen core, and on our test molecules r²SCAN's 2p shifts of Al, Si, P and S were on average 6 to 7% larger than all-electron PySCF's, by up to 0.6 eV, and some metals' were off by as large a share or more. A small shift whose initial- and final-state parts nearly cancel can be off by a larger one. A member with unlike atoms of an element gives the sort that its note names. Unless the quantity names an element, that atom can be of another element from one member to the next, as the one that binds comes first. Outside metals each face has its own zero, its vacuum level, so a change of binding energy between faces includes that of their potentials, and spectra wouldn't show it as it stands. Members can differ in their site and coverage, and their own records have the known errors."], "members": [{"member": "Al", "note": "1s of surface O bonded to 2 Al, and to Al of the species; its sort is unchecked against measurements", "r²SCAN": -0.17, "HSE06": -0.17, "PBEsol": -0.17}, {"member": "Ga", "note": "1s of surface O bonded to 2 Al, and to Ga of the species; its sort is unchecked against measurements", "r²SCAN": -0.23, "HSE06": -0.21, "PBEsol": -0.19}, {"member": "In", "note": "1s of surface O bonded to 2 Al, and to In of the species; its sort is unchecked against measurements", "r²SCAN": -0.65, "HSE06": -0.63, "PBEsol": -0.6}], "agreement": {"margin": 0.1, "all methods": {"on_each_member's_sign": {"agree": 3, "disagree": 0}, "on_each_pair's_order": {"agree": 2, "disagree": 0, "too_close_to_tell": 1}}, "HSE06 against r²SCAN": {"on_each_member's_sign": {"agree": 3, "disagree": 0}, "on_each_pair's_order": {"agree": 2, "disagree": 0, "too_close_to_tell": 1}, "mean_difference": 0.0133, "mean_absolute_difference_as_percent_of_the_mean_size": 3.8, "mean_absolute_difference_in_changes_between_members_as_percent_of_their_mean_size": 4.2}, "PBEsol against r²SCAN": {"on_each_member's_sign": {"agree": 3, "disagree": 0}, "on_each_pair's_order": {"agree": 2, "disagree": 0, "too_close_to_tell": 1}, "mean_difference": 0.03, "mean_absolute_difference_as_percent_of_the_mean_size": 8.6, "mean_absolute_difference_in_changes_between_members_as_percent_of_their_mean_size": 10.4}}}]}